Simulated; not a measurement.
{"fragment": "CH2N", "formula": "CH2N", "face": "HfN(100)", "about": "Part of a network of reactions for the thermal atomic layer deposition of HfN on itself. The slab was cut from the crystal at rev-vdW-DF2's lattice (a = 4.529 Å), and is 6.9 Å thick, with its lowest 50% of atoms held and Hf and N outermost. In rev-vdW-DF2 it had the lowest surface energy of 6 endings with the film's own formula, of 6 low-index faces that aren't polar, each in its smallest cell. In rev-vdW-DF2's tests of this slab with Cl, CO and an adatom, a finer k-mesh than the energies' moved an energy of adsorption by up to 0.02 eV (1.1%), a wider cell (where the site was the same) by 0.01 eV (0.6%), and more held layers by 0.07 eV (3.0%), where the percentages are of those energies' mean size. Its low work function can bring the program's warning of density in the vacuum, but 7.5 Å more vacuum moved the energies of NH₃, NH₂ and Br by at most 0.001 eV (0.1% of their binding). Vibrations are taken on a rigid slab, so by the reduced mass the stretch of a bond to one of its N, other than H's, can be a quarter or more too low.", "method": "Plane-wave PAW DFT. rev-vdW-DF2 made the structures and vibrations, from starts that learned potentials proposed, and r²SCAN+rVV10, optB88-vdW and RPBE are single points on those structures. optB88-vdW is close kin to rev-vdW-DF2, so their agreement shows little, and RPBE has no dispersion, so it binds large fragments too weakly. A star marks what is adsorbed. Each fragment is alone in its cell on a clean face, where a film that grows is crowded and rough. Energies are electronic, with no zero-point energy unless they say so. The slab is Hf40N40, with its lowest 40 atoms held, in a cell of 1.03 nm² by 25 Å, with a dipole correction. Its k-mesh is 2×2 shifted for structures and 3×3 for energies, which are extrapolated from a Gaussian smearing of 0.2 eV. Each energy had a search for lower electronic states. rev-vdW-DF2's also tested for a magnet, and the other methods have spin only where it found one. Free molecules and solids were relaxed in rev-vdW-DF2 too, in cells and meshes of their own, and each method has one cutoff for them and the slab. Atoms count as bonded within 1.22 times the sum of their covalent radii plus 0.1 Å, and hollows of different stacking aren't told apart. Wavenumbers are with the slab held still, so by the reduced mass the stretch of a bond to one of its atoms is too low, by up to about half where that atom is much the lighter.", "search": "The learned potential PET-MAD relaxed 40 starts, which were made by docking it at random sites. It then tried 16 changes to the lowest. Another learned potential relaxed 96 more starts. DFT relaxed 3 of the proposed structures.", "known_errors": ["Against 9 binding energies of H, O and small molecules on Ru, Rh and Ir, derived from measurements, the mean absolute error was 0.33 eV (29% of the mean size) in rev-vdW-DF2, 0.49 (43%) in r²SCAN+rVV10, 0.33 (29%) in optB88-vdW and 0.29 (25%) in RPBE. In rev-vdW-DF2, all of them were too strong. RPBE's error is mostly that of NH₃ and two alkanes, which it binds too weakly or not at all. In rev-vdW-DF2, 7 differences between them of over 0.2 eV (0.61 on average) were 25% off, and 100% had the right sign. So rev-vdW-DF2 missed our pass mark (0.2 eV and 25%, with differences under 50% off and 85% right in sign). Trends between faces are barely tested. No measured case had a halogen, a precursor or a large ligand, or was on Mo or a compound.", "A random 75 early fragments were searched again, about three times as hard and from another seed. In rev-vdW-DF2 that found a state over 0.1 eV lower (3% of a mean formation energy) in 6 of them, by at most 0.8 eV. The larger ones among them had had about 50 to 65 starts on PET-MAD, where later ones have 112."], "formation_energy_eV": {"reaction": "CH4(g) + NH3(g) → CH2N* + 2.5 H2(g)", "rev-vdW-DF2": 1.14, "r²SCAN+rVV10": 1.21, "optB88-vdW": 0.94, "RPBE": 1.5, "range": "0.56 eV, 47% of their mean size (0.27 eV without RPBE)", "signs": "agree"}, "in_rev-vdW-DF2": {"bonded": "N to 1 Hf", "bonds_to_the_slab_Å": {"N4–Hf(s)": [2.04]}, "own_bonds_Å": {"C1–H2": 1.11, "C1–H3": 1.11, "C1–N4": 1.26}, "bader_charge_e": -0.67, "bader_charges_e": {"C1": 0.72, "H2": -0.01, "H3": -0.01, "N4": -1.39}, "work_function_eV": {"clean": 2.87, "with_it": 2.93}, "d_band_centre_of_the_bonded_atoms_when_clean_eV": 1.44, "largest_move_of_a_slab_atom_Å": 0.29, "wavenumbers_cm-1": "45 70 156 196 238 389 1001 1134 1452 1654 2797 2820", "poses_and_their_eV_above_it_on_the_structures_mesh": [["N to 2 Hf", -0.02], ["N to 1 Hf", 0.0], ["C to 1 Hf; N to 2 Hf", 0.05]], "structure_Å": "C1 0.00 0.00 3.44; H2 0.83 -0.42 4.05; H3 -0.84 0.43 4.04; N4 0.01 -0.01 2.19; Hf(s) 0.01 -0.01 0.15"}, "run_times": ["a search for a fragment's poses with the learned potential PET-MAD (84 atoms): 254 s on 16 vCPUs (Intel Xeon).", "relaxations with a learned potential, and not DFT (84 atoms): 18 s on one shared H100.", "rev-vdW-DF2 relaxation of a slab, 4 runs (80 to 84 atoms): 41 to 695 s each on 16 vCPUs (AMD EPYC, Intel Xeon).", "rev-vdW-DF2 single point on a slab, with a search for lower electronic states, 4 runs (80 to 84 atoms): 50 to 1,033 s each on 16 vCPUs (AMD EPYC, Intel Xeon).", "r²SCAN+rVV10 single point on a slab, with a search for lower electronic states, 2 runs (80 to 84 atoms): 185 to 331 s each on 16 vCPUs (AMD EPYC).", "optB88-vdW single point on a slab, with a search for lower electronic states, 2 runs (80 to 84 atoms): 68 to 127 s each on 16 vCPUs (AMD EPYC).", "RPBE single point on a slab, with a search for lower electronic states, 2 runs (80 to 84 atoms): 60 to 106 s each on 16 vCPUs (AMD EPYC).", "rev-vdW-DF2 force constants of an adsorbate by finite differences in the DFT code (84 atoms): 641 s on 16 vCPUs (AMD EPYC)."]}